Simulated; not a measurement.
{"series": "Capture at the (+4/+3) level of interstitials in wurtzite GaN", "what_changes": "the atom that is put in", "about": "These values are gathered from the members' own records, and the series may have further members that aren't given here. A pair of members is compared in the methods that have both. The methods disagree on it if two put it in opposite orders, each by more than any stated margin, and it's otherwise too close to tell if one is within that margin. Signs are counted likewise. A percentage is null where the mean size is within the margin. Agreement between methods doesn't show that they're right.", "quantities": [{"quantity": "the level above the valence band, in eV", "methods_and_checks": ["DFT, in supercells of 120 to 224 sites, with the screened hybrid HSE06, r²SCAN with 1/ε∞ of exact exchange (DD-r²SCAN), the middle-range hybrid HISS and plain r²SCAN. Each has its own band edges and its own curves, along the line between the two charges' minima. A small v is a vacancy. HSE06's levels passed their lab check, missing 55 measured ones, mostly in Si, Ge and GaN, by 0.13 eV on average (10% of the gap), while HISS's and r²SCAN's failed it. HSE06's differences within a host missed by 0.14 eV, nearly their own mean size, its only three in oxides were about 0.4 eV too shallow, and no gate oxide or silicon nitride was checked."], "members": [{"member": "Ti_i", "note": "Its own record has further notes.", "HSE06": 0.7, "DD-r²SCAN": 0.85, "HISS": 0.74, "r²SCAN": 0.37}, {"member": "Pt_i", "note": "+3 is never the stable charge. Its own record has further notes. It's outside the gap in r²SCAN.", "HSE06": 0.21, "DD-r²SCAN": 0.35, "HISS": 0.49, "r²SCAN": -0.29}], "agreement": {"margin": 0.03, "all methods": {"on_each_member's_sign": {"agree": 1, "disagree": 1}, "on_each_pair's_order": {"agree": 1, "disagree": 0}}, "DD-r²SCAN against HSE06": {"on_each_member's_sign": {"agree": 2, "disagree": 0}, "on_each_pair's_order": {"agree": 1, "disagree": 0}, "mean_difference": 0.145, "mean_absolute_difference_as_percent_of_the_mean_size": 31.9, "mean_absolute_difference_in_changes_between_members_as_percent_of_their_mean_size": 2.0}, "HISS against HSE06": {"on_each_member's_sign": {"agree": 2, "disagree": 0}, "on_each_pair's_order": {"agree": 1, "disagree": 0}, "mean_difference": 0.16, "mean_absolute_difference_as_percent_of_the_mean_size": 35.2, "mean_absolute_difference_in_changes_between_members_as_percent_of_their_mean_size": 49.0}, "r²SCAN against HSE06": {"on_each_member's_sign": {"agree": 1, "disagree": 1}, "on_each_pair's_order": {"agree": 1, "disagree": 0}, "mean_difference": -0.415, "mean_absolute_difference_as_percent_of_the_mean_size": 91.2, "mean_absolute_difference_in_changes_between_members_as_percent_of_their_mean_size": 34.7}}}, {"quantity": "the mean of the two charges' relaxation energies, in eV", "methods_and_checks": ["DFT, in supercells of 120 to 224 sites, with the screened hybrid HSE06, r²SCAN with 1/ε∞ of exact exchange (DD-r²SCAN), the middle-range hybrid HISS and plain r²SCAN. Each has its own band edges and its own curves, along the line between the two charges' minima. A small v is a vacancy. These missed their lab check: 20 in HSE06, mostly in GaN, were too large by 0.17 eV on average (53% of their mean), as an offset and not a factor, though changes within a host were good to 28%."], "members": [{"member": "Ti_i", "note": "Its own record has further notes.", "HSE06": 0.71, "HISS": 0.79, "r²SCAN": 0.66}, {"member": "Pt_i", "note": "+3 is never the stable charge. Its own record has further notes.", "HSE06": 0.95, "DD-r²SCAN": 0.96, "HISS": 1.05, "r²SCAN": 0.82}]}, {"quantity": "the classical barrier to capturing an electron, in eV, where the level is in the gap and the curves give one under 2.5", "methods_and_checks": ["DFT, in supercells of 120 to 224 sites, with the screened hybrid HSE06, r²SCAN with 1/ε∞ of exact exchange (DD-r²SCAN), the middle-range hybrid HISS and plain r²SCAN. Each has its own band edges and its own curves, along the line between the two charges' minima. A small v is a vacancy. These missed their lab check: half of 16 in HSE06 were 0.12 to 2.3 eV where the measured activation energy is under 0.09, so a high one doesn't show that the real capture is slow."], "members": [{"member": "Ti_i", "note": "Its own record has further notes. HSE06's, DD-r²SCAN's, HISS's and r²SCAN's rest on an extended curve."}, {"member": "Pt_i", "note": "+3 is never the stable charge. Its own record has further notes. HSE06's, DD-r²SCAN's and HISS's rest on an extended curve."}]}, {"quantity": "the classical barrier to capturing a hole, in eV, where the level is in the gap and the curves give one under 2.5", "methods_and_checks": ["DFT, in supercells of 120 to 224 sites, with the screened hybrid HSE06, r²SCAN with 1/ε∞ of exact exchange (DD-r²SCAN), the middle-range hybrid HISS and plain r²SCAN. Each has its own band edges and its own curves, along the line between the two charges' minima. A small v is a vacancy. These missed their lab check: half of 16 in HSE06 were 0.12 to 2.3 eV where the measured activation energy is under 0.09, so a high one doesn't show that the real capture is slow."], "members": [{"member": "Ti_i", "note": "Its own record has further notes.", "HSE06": 0.0, "DD-r²SCAN": 0.01, "HISS": 0.0, "r²SCAN": 0.03}, {"member": "Pt_i", "note": "+3 is never the stable charge. Its own record has further notes.", "HISS": 0.08}]}]}